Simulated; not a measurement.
{"formula": "NiHf2N2", "space_group": "I4/mmm", "property": "plasma frequency and Fermi velocity", "method": {"name": "r²SCAN", "program": "The DFT code and BoltzTraP2 26.3.1", "known_error": "In our tests on 28 metals, its plasma frequencies missed the measured ones by 13% in the median and were mostly too high, most of all in the magnets Fe and FeSn, at 1.7 and 2.6 times the measured."}, "notes": ["BoltzTraP2 interpolated the bands from 302 irreducible k-points. The sums over the Fermi surface are at 300 K, without spin–orbit coupling. The plasma frequency is Drude's, unscreened. All electrons are taken to have one mean free path λ, which isn't calculated. Correlations that make electrons heavier are left out."], "structure": {"cell": {"a": 3.159, "c": 11.702}, "sites": [["Ni", "2a", 0, 0, 0], ["Hf", "4e", 0, 0, 0.3554], ["N", "4e", 0, 0, 0.1646]], "relaxed_in": "r²SCAN", "starting_structure": "a calculated one, made by putting other elements into a structure from the Materials Project or the Crystallography Open Database and relaxing it with the learned potential PET-OMat"}, "values": {"plasma_frequency_eV": 4.93, "rms_fermi_velocity_1e5_m_per_s": 5.8, "resistivity_times_mean_free_path_1e-16_ohm_m2": 12.3, "lowest_plasma_frequency_eV": 3.8, "highest_plasma_frequency_eV": 5.41, "resistivity_times_mean_free_path_along_best_axis_1e-16_ohm_m2": 10.9, "resistivity_times_mean_free_path_along_worst_axis_1e-16_ohm_m2": 16.5}, "ground_state": {"method": "r²SCAN", "program": "dft", "energy_above_hull_meV_per_atom": 0, "magnetic_order": "none"}, "notes_on_the_results": {"notes": ["The plasma frequency is 5.41 eV in the ab plane and 3.80 along c, with a root mean square of 4.93. On their own k-mesh, these sums have 0.32 states per eV and atom at the Fermi level.", "The resistivity times λ is 10.9 × 10⁻¹⁶ Ω m² in the ab plane and 16.5 along c, with a harmonic mean of 12.3."]}, "run_times": {"this_property": ["r²SCAN single point with band energies, 3 runs (5 atoms, 800 k-points): from 10 s (bands at 157 k-points) to 19 s (bands at 320 k-points) on 4 vCPUs (AMD EPYC), summing to 42 s.", "BoltzTraP2, band interpolation and Boltzmann transport, 2 runs (5 atoms, 3 bands): 10 s (157 irreducible k-points) and 11 s (302 irreducible k-points) on 4 vCPUs (Intel Xeon).", "Together these used 4.2 vCPU-minutes."]}}